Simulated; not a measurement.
{"formula": "PtIn2Bi2Se2", "space_group": "C2/m", "property": "relaxed structure and formation energy", "method": {"name": "r²SCAN+rVV10", "program": "dft"}, "notes": ["A learned potential took the relaxation's first steps, and DFT finished it. No distortion of lower symmetry was looked for, except any that an order of spins or orbitals brings, so the crystal may be unstable against one.", "The hull is built from a list of measured and predicted phases of these elements, in the same method. Most of those were relaxed by a learned potential and then loosely by DFT, which in a few left the potential's cell as it was.", "In our tests the cohesive energies of 22 transition metals missed by 0.4 eV per atom on average, and a compound carries its elements' errors in proportion.", "Without spin–orbit coupling, which lowers free atoms of Tl, Pb, Bi and Po, the cohesive energy is too high.", "The states at the Fermi level are averaged over about 0.1 eV.", "The formation energy is relative to fcc Pt, fcc In, rhombohedral Bi and trigonal Se.", "Our list of phases has no other structure of this formula, so none was compared."], "values": {"formation_energy_eV_per_atom": -0.431, "energy_above_hull_meV_per_atom": 60, "cohesive_energy_eV_per_atom": 3.56, "band_gap_eV": 0.0, "states_at_fermi_level_per_eV_per_atom": 0.34, "unenhanced_sommerfeld_coefficient_mJ_per_K2_per_mol_of_atoms": 0.79, "density_g_per_cm3": 8.96, "volume_Å3_per_atom": 26.5, "magnetic_order": "none", "formation_energy_with_spin_orbit_eV_per_atom": -0.428, "band_gap_with_spin_orbit_eV": 0.0, "states_at_fermi_level_with_spin_orbit_per_eV_per_atom": 0.41, "dimensions_of_bonding": 3, "is_polar": false, "nearest_neighbours_Å": {"Pt–In": 2.63, "In–Se": 2.69, "Pt–Bi": 2.77}, "neighbours": {"Pt": "2 In at 2.63 Å and 4 Bi at 2.77 Å", "In": "1 Pt at 2.63 Å and 3 Se (1 at 2.69 and 2 at 2.70 Å)", "Bi": "2 Pt at 2.77 Å (90° apart), 1 Bi at 3.14 Å and 2 Se at 3.36 Å [1 more Se at 3.96 Å]", "Se": "3 In (1 at 2.69 and 2 at 2.70 Å) and 2 Bi at 3.36 Å [SeIn₃ trigonal pyramid]"}, "shortest_distances_of_other_pairs_Å": {"In–In": 3.75, "In–Bi": 3.79, "Pt–Pt": 3.94}, "lowest_mixture_of_other_formulas": [{"formula": "InSe", "space_group": "R3m", "share_of_atoms": 0.571, "formation_energy_eV_per_atom": -0.654, "structure_is_from": "the Materials Project"}, {"formula": "PtBi2", "space_group": "Pbca", "share_of_atoms": 0.429, "formation_energy_eV_per_atom": -0.274, "structure_is_from": "the Materials Project"}], "energy_above_that_mixture_meV_per_atom": 60}, "structure": {"cell": {"a": 15.727, "b": 3.94, "c": 6.306, "beta": 108.33}, "sites": [["Pt", "2a", 0, 0, 0], ["In", "4i", 0.1633, 0, 0.2849], ["Bi", "4i", 0.4476, 0, 0.2427], ["Se", "4i", 0.2223, 0, 0.735]], "relaxed_in": "r²SCAN+rVV10", "before_relaxation": {"source": "a calculated one from the Alexandria database", "space_group": "C2/m", "cell": {"a": 15.878, "b": 3.977, "c": 6.412, "beta": 108.17}, "sites": [["Pt", "2a", 0, 0, 0], ["In", "4i", 0.1639, 0, 0.2811], ["Bi", "4i", 0.4466, 0, 0.2436], ["Se", "4i", 0.2186, 0, 0.7308]]}}, "notes_on_the_results": {"notes": ["The values with spin–orbit coupling rest on a further run, with no atom moved. All the others leave it out. The coupling's change in the states at the Fermi level is only rough, above all near a band's edge, since its tetrahedra aren't corrected for the bands' curvature.", "Through its 3 Se, In shares edges with 2 In, and corners with 2 In (In–Se–In 94°). That count leaves out Pt and Bi.", "No lower state came from starting with parallel or opposed spins."], "on_the_method": {"known_error": "On compounds with a large volume per atom in our tests, it missed measured formation enthalpies by 0.06 eV per atom and volumes by 1.7% on average. Its competing phases and elements may have used any of our builds. Put on one zero, their energies agreed within 0.13 meV per atom in nine of ten, but about one magnetic run in fifty ended in another state."}}, "run_times": {"relaxation_and_ground_state": ["The learned potential PET-MAD, first guess at the structure, which DFT may not use (7 atoms): 20 s on 4 vCPUs (Intel Xeon).", "r²SCAN+rVV10 single point, 5 runs (7 atoms): from 10 s (200 k-points, light settings) to 14 s (240 k-points, light settings) on 4 vCPUs (AMD EPYC), summing to 61 s.", "r²SCAN+rVV10 single point, 8 runs: from 7 s (7 atoms, 200 k-points, spin-polarised, light settings) to 23 s (14 atoms, 120 k-points, spin-polarised, light settings) on 16 vCPUs (AMD EPYC), summing to 1.8 min.", "r²SCAN+rVV10 relaxation (7 atoms, 200 k-points, 8 steps): 14 s on 16 vCPUs (AMD EPYC).", "r²SCAN+rVV10 single point with band energies (7 atoms, 240 k-points, bands at 348 k-points): 9 s on 16 vCPUs (AMD EPYC).", "r²SCAN+rVV10 single point with density of states (7 atoms, 135 k-points, 1,080-point k-mesh for the density of states): 10 s on 16 vCPUs (AMD EPYC).", "r²SCAN+rVV10+SOC single point with density of states (7 atoms, 135 k-points, 1,080-point k-mesh for the density of states): 38 s on 16 vCPUs (AMD EPYC).", "Together these used 52 vCPU-minutes."]}}